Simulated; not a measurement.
{"formula": "Ca2(SO4)2·H2O", "space_group": "P3_1", "property": "band gap under pressure", "method": {"name": "r²SCAN, from cells of slightly less and more volume with the shape and atoms relaxed, at 0 K", "program": "dft", "known_error": "In our tests of r²SCAN on nine mostly stiff crystals without moments, the gap's dE/d ln V was on average 1.0 eV from the measured one and its dE/dP 7 meV per GPa, though a soft crystal's error per GPa can be many times that."}, "notes": ["The remaining notes are on the crystal's structure and ground state.", "The gap in r²SCAN is typically 20 to 30% too narrow, by our tests."], "caution": "Some of these results are doubtful; see the notes after them.", "values": {"gap_slope_with_pressure_meV_per_GPa": null, "gap_slope_with_log_volume_eV": null, "least_direct_gap_slope_with_log_volume_eV": null, "hydrostatic_bulk_modulus_GPa": null}, "structure": {"cell": {"a": 6.941, "c": 12.917}, "sites": [["Ca", "3a", 0.0223, 0.5158, 0], ["Ca", "3a", 0.0097, 0.434, 0.5175], ["H", "3a", 0.0599, 0.9915, 0.8584], ["H", "3a", -0.0545, 0.8312, 0.2227], ["S", "3a", 0.0117, 0.4687, 0.76], ["S", "3a", 0.4817, 0.034, 0.9235], ["O", "3a", 0.0288, 0.098, 0.534], ["O", "3a", 0.0957, 0.4082, 0.3373], ["O", "3a", 0.1481, 0.642, 0.683], ["O", "3a", 0.1223, 0.6066, 0.179], ["O", "3a", 0.1508, 0.418, 0.8288], ["O", "3a", 0.4205, 0.1819, 0.8688], ["O", "3a", 0.4179, 0.1461, 0.3664], ["O", "3a", 0.4558, 0.2987, 0.6407], ["O", "3a", 0.4532, 0.3462, 0.1615]], "relaxed_in": "r²SCAN", "starting_structure": "a calculated one from the Materials Project"}, "ground_state": {"method": "r²SCAN", "program": "dft", "energy_above_hull_meV_per_atom": 25, "band_gap_eV": 6.45, "magnetic_order": "none"}, "notes_on_the_results": {"notes": ["Under pressure the cell has a strain that costs next to nothing, so no slope is given.", "A small strain leads to a lower energy, so the structure may be unstable, and these results are for it with its symmetry kept.", "The remaining notes are on the crystal's structure and ground state.", "Started from a learned potential's guess instead, DFT relaxes the crystal into another form, with space group P3_1 and 11.64 Å³ per atom, which is 9 meV per atom lower.", "Another structure of this formula, a measured one (COD 9012209) in space group C2, lies 16 meV per atom below the crystal."]}, "run_times": {"this_property": ["r²SCAN relaxation in a fixed cell, 3 runs (45 atoms, 75 k-points): from 1.7 min (7 steps) to 4.6 min (16 steps) on 16 vCPUs (Intel Xeon), summing to 9.7 min."]}}